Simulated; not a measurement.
{"formula": "TlPF6", "space_group": "R-3", "property": "refractive index and optical absorption", "method": {"name": "r²SCAN by independent particles, moved to HSE06's gap, without excitons, local fields, phonons or spin–orbit coupling", "program": "dft", "known_error": "In our tests on 54 crystals with direct gaps over 1.2 eV, it missed the refractive index measured below the gap by 3% on average, while Abbe numbers were about a quarter too high, and absorption near the edge was often only half the measured."}, "notes": ["The onsets share the error of HSE06's gap. In our tests on ten halides of Tl or Pb, HSE06 without spin–orbit coupling missed the measured gap by 0.3 eV on average, either way.", "In our tests on five halides of Tl or Pb, HSE06's gap with the coupling was 0.4 to 1.0 eV narrower than the measured one.", "Coordinates of k are in the reciprocal axes of the conventional cell.", "The remaining notes are on the crystal's structure and ground state.", "Without spin–orbit coupling, the gap in r²SCAN of a halide of Tl or Pb is typically about 10% too narrow.", "With spin–orbit coupling a gap in r²SCAN is usually too narrow, so it needn't be nearer the real one than the gap without."], "caution": "Some of these results are doubtful; see the notes after them.", "structure": {"cell": {"a": 7.329, "c": 7.423}, "sites": [["Tl", "3a", 0, 0, 0], ["P", "3b", 0, 0, 0.5], ["F", "18f", 0.0564, 0.2014, 0.6265]], "relaxed_in": "r²SCAN", "starting_structure": "a calculated one from the Alexandria database"}, "values": {"refractive_index_at_long_wavelengths": 1.54, "electronic_permittivity": 2.37, "refractive_index_at_589_nm": 1.55, "refractive_index_at_589_nm_by_polarisation": {"across c": 1.55, "along c": 1.56}, "birefringence_at_long_wavelengths": 0.013, "birefringence_at_589_nm": 0.014, "abbe_number": 57, "onset_of_direct_absorption_at_1_per_μm_eV": 7.42, "onset_above_band_gap_eV": 0.06, "onset_of_direct_absorption_at_10_per_μm_eV": 7.49, "direct_absorption_at_589_nm_per_μm": 0, "efficiency_of_an_ideal_solar_cell_0.5_μm_thick_by_direct_absorption_percent": 0.0}, "ground_state": {"method": "r²SCAN", "program": "dft", "energy_above_hull_meV_per_atom": 0, "magnetic_order": "none"}, "notes_on_the_results": {"notes": ["Every transition is moved up by 0.73 eV, which makes the least direct gap 7.42 eV, as in HSE06. The band gap in HSE06 is 7.36 eV, and without phonons nothing is absorbed between the two.", "The transition across r²SCAN's least direct gap, at the zone-boundary point k = (0.5, 0, 0.5), is allowed: its Kane energy 2|p|²/m is 4.19 eV, as a mean over polarisations (3.5 across c and 5.5 along c).", "Up to 14 eV, the mean ε₂, smoothed by 0.1 eV, has peaks of 4.0 at 8.2 eV, 3.7 at 9.4 eV, 0.75 at 11.2 eV and 0.78 at 13.0 eV.", "Spin–orbit coupling, which is left out, narrows the least direct gap by 0.33 eV, and may move the onsets by as much."]}, "run_times": {"this_property": ["HSE06 single point with band energies (8 atoms, 54 k-points, bands at 3 k-points): 10 s on 16 vCPUs (Intel Xeon).", "r²SCAN single point with independent-particle optics (8 atoms, 160 k-points, 59 bands, k·p interpolation between the k-points): 22 s on 4 vCPUs (Intel Xeon).", "r²SCAN single point with independent-particle optics (8 atoms, 160 k-points, 1 k-point for the optics, 19 empty bands): 9 s on 4 vCPUs (Intel Xeon).", "Together these used 4.7 vCPU-minutes."]}}